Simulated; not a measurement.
{"series": "A free film of hexagonal (P-3m1) La2O3 with (01-11) faces, 6 layers of cations thick, in a 2×1 cell, at its crystal's own lattice, with n × (HF taken up) on each face of the cell", "what_changes": "the number n", "about": "These values are gathered from the members' own records, and the series may have further members that aren't given here. A pair of members is compared in the methods that have both. The methods disagree on it if two put it in opposite orders, each by more than any stated margin, and it's otherwise too close to tell if one is within that margin. Signs are counted likewise. A percentage is null where the mean size is within the margin. Agreement between methods doesn't show that they're right.", "quantities": [{"quantity": "the mean surface energy of its two faces, against free HF at 0 K, in J/m²", "methods_and_checks": ["Single points, in VASP unless another code is named, on r²SCAN+rVV10 structures that the learned potential PET-MAD searched, at 0 K with static nuclei. One-shot HSE06 is HSE06's energy and levels on r²SCAN+rVV10's orbitals, without self-consistency. It hasn't been checked against measurements. A search with twice the effort, from another seed, found a lower form, by over 0.02 J/m², in 3 of 34 films with an ending or moved ions that keep their phase. The largest gain was 0.09 J/m², or 8% of their mean surface energy. The records give the forms so found, but a film with no such start may have missed as much."], "members": [{"member": "n = 3", "r²SCAN+rVV10": -0.96, "r²SCAN": -1.074, "PBEsol": -0.941, "LDA": -1.037, "one-shot HSE06": -1.042}, {"member": "n = 5", "r²SCAN+rVV10": -2.142, "r²SCAN": -2.176, "PBEsol": -1.917, "LDA": -2.267, "one-shot HSE06": -2.013}], "agreement": {"margin": 0.02, "all methods": {"on_each_member's_sign": {"agree": 2, "disagree": 0}, "on_each_pair's_order": {"agree": 1, "disagree": 0}}, "r²SCAN against r²SCAN+rVV10": {"on_each_member's_sign": {"agree": 2, "disagree": 0}, "on_each_pair's_order": {"agree": 1, "disagree": 0}, "mean_difference": -0.074, "mean_absolute_difference_as_percent_of_the_mean_size": 4.8, "mean_absolute_difference_in_changes_between_members_as_percent_of_their_mean_size": 6.8}, "PBEsol against r²SCAN+rVV10": {"on_each_member's_sign": {"agree": 2, "disagree": 0}, "on_each_pair's_order": {"agree": 1, "disagree": 0}, "mean_difference": 0.122, "mean_absolute_difference_as_percent_of_the_mean_size": 7.9, "mean_absolute_difference_in_changes_between_members_as_percent_of_their_mean_size": 17.4}, "LDA against r²SCAN+rVV10": {"on_each_member's_sign": {"agree": 2, "disagree": 0}, "on_each_pair's_order": {"agree": 1, "disagree": 0}, "mean_difference": -0.101, "mean_absolute_difference_as_percent_of_the_mean_size": 6.5, "mean_absolute_difference_in_changes_between_members_as_percent_of_their_mean_size": 4.1}, "one-shot HSE06 against r²SCAN+rVV10": {"on_each_member's_sign": {"agree": 2, "disagree": 0}, "on_each_pair's_order": {"agree": 1, "disagree": 0}, "mean_difference": 0.0235, "mean_absolute_difference_as_percent_of_the_mean_size": 6.8, "mean_absolute_difference_in_changes_between_members_as_percent_of_their_mean_size": 17.9}}}, {"quantity": "the film's energy over the compound's usual crystal, against free HF at 0 K, in meV per cation", "methods_and_checks": ["Single points, in VASP unless another code is named, on r²SCAN+rVV10 structures that the learned potential PET-MAD searched, at 0 K with static nuclei. One-shot HSE06 is HSE06's energy and levels on r²SCAN+rVV10's orbitals, without self-consistency. It hasn't been checked against measurements. A search with twice the effort, from another seed, found a lower form, by over 0.02 J/m², in 3 of 34 films with an ending or moved ions that keep their phase. The largest gain was 0.09 J/m², or 8% of their mean surface energy. The records give the forms so found, but a film with no such start may have missed as much."], "members": [{"member": "n = 3", "r²SCAN+rVV10": -273.3, "r²SCAN": -305.5, "PBEsol": -267.7, "LDA": -295.2, "one-shot HSE06": -296.5}, {"member": "n = 5", "r²SCAN+rVV10": -609.7, "r²SCAN": -619.1, "PBEsol": -545.5, "LDA": -645.2, "one-shot HSE06": -572.8}], "agreement": {"margin": 3.0, "all methods": {"on_each_member's_sign": {"agree": 2, "disagree": 0}, "on_each_pair's_order": {"agree": 1, "disagree": 0}}, "r²SCAN against r²SCAN+rVV10": {"on_each_member's_sign": {"agree": 2, "disagree": 0}, "on_each_pair's_order": {"agree": 1, "disagree": 0}, "mean_difference": -20.8, "mean_absolute_difference_as_percent_of_the_mean_size": 4.7, "mean_absolute_difference_in_changes_between_members_as_percent_of_their_mean_size": 6.8}, "PBEsol against r²SCAN+rVV10": {"on_each_member's_sign": {"agree": 2, "disagree": 0}, "on_each_pair's_order": {"agree": 1, "disagree": 0}, "mean_difference": 34.9, "mean_absolute_difference_as_percent_of_the_mean_size": 7.9, "mean_absolute_difference_in_changes_between_members_as_percent_of_their_mean_size": 17.4}, "LDA against r²SCAN+rVV10": {"on_each_member's_sign": {"agree": 2, "disagree": 0}, "on_each_pair's_order": {"agree": 1, "disagree": 0}, "mean_difference": -28.7, "mean_absolute_difference_as_percent_of_the_mean_size": 6.5, "mean_absolute_difference_in_changes_between_members_as_percent_of_their_mean_size": 4.0}, "one-shot HSE06 against r²SCAN+rVV10": {"on_each_member's_sign": {"agree": 2, "disagree": 0}, "on_each_pair's_order": {"agree": 1, "disagree": 0}, "mean_difference": 6.85, "mean_absolute_difference_as_percent_of_the_mean_size": 6.8, "mean_absolute_difference_in_changes_between_members_as_percent_of_their_mean_size": 17.9}}}, {"quantity": "the film's gap, in eV", "methods_and_checks": ["Single points, in VASP unless another code is named, on r²SCAN+rVV10 structures that the learned potential PET-MAD searched, at 0 K with static nuclei. One-shot HSE06 is HSE06's energy and levels on r²SCAN+rVV10's orbitals, without self-consistency. The crystals' ionisation energies in HSE06, one-shot or self-consistent, against 9 from photoemission on oxides and GaN: 7% off on average (our mark is 10%), and 3 are too large in size; the changes between them are 71% off (mark 50%), and 24 of 27 go the right way. This missed our marks. A search with twice the effort, from another seed, found a lower form, by over 0.02 J/m², in 3 of 34 films with an ending or moved ions that keep their phase. The largest gain was 0.09 J/m², or 8% of their mean surface energy. The records give the forms so found, but a film with no such start may have missed as much. With hydrogen on the faces, the levels depend on which of several nearly tied arrangements is lowest. In 33 of our first 94 watered films with several forms, those within 0.1 eV of each other differed by over 0.5 eV in the vacuum's step, and by up to 1.9 eV, or 30% of an ionisation energy. One-shot gaps are wider than self-consistent ones by 10% in TiO2, 32% in CeO2, and within 5% of them in our other compounds that had both."], "members": [{"member": "n = 3", "r²SCAN+rVV10": 4.25, "one-shot HSE06": 5.48}, {"member": "n = 5", "r²SCAN+rVV10": 4.3, "one-shot HSE06": 5.56}], "agreement": {"margin": 0.05, "one-shot HSE06 against r²SCAN+rVV10": {"on_each_member's_sign": {"agree": 2, "disagree": 0}, "on_each_pair's_order": {"agree": 0, "disagree": 0, "too_close_to_tell": 1}, "mean_difference": 1.25, "mean_absolute_difference_as_percent_of_the_mean_size": 29.1, "mean_absolute_difference_in_changes_between_members_as_percent_of_their_mean_size": null}}}, {"quantity": "the crystal's ionisation energy through the film's faces, as their mean, in eV", "methods_and_checks": ["Single points, in VASP unless another code is named, on r²SCAN+rVV10 structures that the learned potential PET-MAD searched, at 0 K with static nuclei. One-shot HSE06 is HSE06's energy and levels on r²SCAN+rVV10's orbitals, without self-consistency. The crystals' ionisation energies in HSE06, one-shot or self-consistent, against 9 from photoemission on oxides and GaN: 7% off on average (our mark is 10%), and 3 are too large in size; the changes between them are 71% off (mark 50%), and 24 of 27 go the right way. This missed our marks. A search with twice the effort, from another seed, found a lower form, by over 0.02 J/m², in 3 of 34 films with an ending or moved ions that keep their phase. The largest gain was 0.09 J/m², or 8% of their mean surface energy. The records give the forms so found, but a film with no such start may have missed as much. With hydrogen on the faces, the levels depend on which of several nearly tied arrangements is lowest. In 33 of our first 94 watered films with several forms, those within 0.1 eV of each other differed by over 0.5 eV in the vacuum's step, and by up to 1.9 eV, or 30% of an ionisation energy. One-shot gaps are wider than self-consistent ones by 10% in TiO2, 32% in CeO2, and within 5% of them in our other compounds that had both."], "members": [{"member": "n = 3", "r²SCAN+rVV10": 5.74, "one-shot HSE06": 6.46}, {"member": "n = 5", "r²SCAN+rVV10": 6.28, "one-shot HSE06": 7.0}], "agreement": {"margin": 0.05, "one-shot HSE06 against r²SCAN+rVV10": {"on_each_member's_sign": {"agree": 2, "disagree": 0}, "on_each_pair's_order": {"agree": 1, "disagree": 0}, "mean_difference": 0.72, "mean_absolute_difference_as_percent_of_the_mean_size": 12.0, "mean_absolute_difference_in_changes_between_members_as_percent_of_their_mean_size": 0.0}}}, {"quantity": "the energy of the change from the bare film, against free HF at 0 K, in eV for each (HF taken up)", "methods_and_checks": ["Single points, in VASP unless another code is named, on r²SCAN+rVV10 structures that the learned potential PET-MAD searched, at 0 K with static nuclei. One-shot HSE06 is HSE06's energy and levels on r²SCAN+rVV10's orbitals, without self-consistency. It hasn't been checked against measurements. A search with twice the effort, from another seed, found a lower form, by over 0.02 J/m², in 3 of 34 films with an ending or moved ions that keep their phase. The largest gain was 0.09 J/m², or 8% of their mean surface energy. The records give the forms so found, but a film with no such start may have missed as much."], "members": [{"member": "n = 3", "r²SCAN+rVV10": -2.154, "r²SCAN": -2.077, "PBEsol": -1.891, "LDA": -2.154, "one-shot HSE06": -1.953}, {"member": "n = 5", "r²SCAN+rVV10": -2.1, "r²SCAN": -1.999, "PBEsol": -1.801, "LDA": -2.133, "one-shot HSE06": -1.835}], "agreement": {"margin": 0.03, "all methods": {"on_each_member's_sign": {"agree": 2, "disagree": 0}, "on_each_pair's_order": {"agree": 0, "disagree": 0, "too_close_to_tell": 1}}, "r²SCAN against r²SCAN+rVV10": {"on_each_member's_sign": {"agree": 2, "disagree": 0}, "on_each_pair's_order": {"agree": 1, "disagree": 0}, "mean_difference": 0.089, "mean_absolute_difference_as_percent_of_the_mean_size": 4.2, "mean_absolute_difference_in_changes_between_members_as_percent_of_their_mean_size": 44.4}, "PBEsol against r²SCAN+rVV10": {"on_each_member's_sign": {"agree": 2, "disagree": 0}, "on_each_pair's_order": {"agree": 1, "disagree": 0}, "mean_difference": 0.281, "mean_absolute_difference_as_percent_of_the_mean_size": 13.2, "mean_absolute_difference_in_changes_between_members_as_percent_of_their_mean_size": 66.7}, "LDA against r²SCAN+rVV10": {"on_each_member's_sign": {"agree": 2, "disagree": 0}, "on_each_pair's_order": {"agree": 0, "disagree": 0, "too_close_to_tell": 1}, "mean_difference": -0.0165, "mean_absolute_difference_as_percent_of_the_mean_size": 0.8, "mean_absolute_difference_in_changes_between_members_as_percent_of_their_mean_size": 61.1}, "one-shot HSE06 against r²SCAN+rVV10": {"on_each_member's_sign": {"agree": 2, "disagree": 0}, "on_each_pair's_order": {"agree": 1, "disagree": 0}, "mean_difference": 0.233, "mean_absolute_difference_as_percent_of_the_mean_size": 11.0, "mean_absolute_difference_in_changes_between_members_as_percent_of_their_mean_size": 118.5}}}, {"quantity": "the mean surface stress, in N/m", "methods_and_checks": ["Single points, in VASP unless another code is named, on r²SCAN+rVV10 structures that the learned potential PET-MAD searched, at 0 K with static nuclei. One-shot HSE06 is HSE06's energy and levels on r²SCAN+rVV10's orbitals, without self-consistency. It hasn't been checked against measurements. A search with twice the effort, from another seed, found a lower form, by over 0.02 J/m², in 3 of 34 films with an ending or moved ions that keep their phase. The largest gain was 0.09 J/m², or 8% of their mean surface energy. The records give the forms so found, but a film with no such start may have missed as much."], "members": [{"member": "n = 3", "r²SCAN+rVV10": 1.18}, {"member": "n = 5", "r²SCAN+rVV10": -1.29}]}]}